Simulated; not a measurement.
{"material": "amorphous Zr₀.₆Hf₀.₄O₂ on 4H-SiC", "family": "amorphous insulators on GaN and silicon carbide", "design": {"channel": "4H-SiC", "host": "Zr", "guest": "Hf", "share": 0.4, "nitrogen": 0}, "what": "one periodic stack of partly crystallised Zr₀.₆Hf₀.₄O₂ and 4H-SiC(0001), with two interfaces", "formula": "Hf12Zr18C120H24O72Si120", "method": "Quenched from the melt with the learned potential PET-MAD, and partly relaxed in r²SCAN with the channel's inner planes held. The barriers use this stack's line-up, HSE06 edges for the channel, and dielectric-dependent PBE0 edges for the vibrating glass. The channel is two mirrored halves, whose backs are capped with hydrogen and face each other across a gap.", "check_against_measurements": {"summary": "Barriers for holes were compared with 18 photoemission values from three groups, mostly of simple oxides on GaN. A change of insulator within one group's values was 0.63 eV off, against 1.03 eV for predicting no change, but among the metal oxides alone it was hardly better than predicting no change. Barriers for electrons failed the same check (1.6 eV off, no better than no change), and oxynitrides, the interface's own dipole and the other properties are unchecked.", "properties": {"barrier for holes": {"bar": "missed, with an error in a change of 0.63 eV, where 0.5 was allowed and predicting no change gives 1.03", "least_change_taken_as_resolved": "0.65 eV"}}, "failed": {"barrier for electrons": "an error in a change of 1.63 eV, against a bar of 0.50 and 1.60 for predicting no change"}}, "known_limit": "Against 12 measured cases on GaN and SiC, ten of this method's conduction edges were within about 0.8 eV, as often high as low. MgO's was about 3 eV too low, and that of an oxide of Al and Ti 1.5 eV too high. So a change in the barrier for electrons between insulators was no better than predicting none.", "caveats": ["By our own rule, a cell is partly crystallised if its cations' strongest Bragg peak is over half a perfect crystal's. Glassy ones have 0.15 to 0.4 of it, and some lie between.", "The hybrid's gaps of these glasses can miss those of real films by about 2 eV either way. Silica's is 9.9 eV against a measured 8.9 (Afanas'ev and Stesmans, 2000), and MgO's barriers on GaN are 2.3 eV for holes and 0.1 for electrons, against a measured 1.2 and 2.8 (Supardan and colleagues, 2019)."], "quench_ps": 13.8, "partly_crystallised": true, "strongest_bragg_peak_of_the_cations": 0.547, "barriers_ev": {"electrons": 0.6, "holes": 1.895}, "r2scan_gap_at_one_k_point_ev": 3.118, "largest_force_left_ev_angstrom": 0.077, "structure_from_learned_potential": {"lattice_angstrom": [[9.228, 5.328, 0.0], [-9.228, 5.328, 0.0], [0.0, 0.0, 43.434]], "sites_fractional": [["Si", 0.0025, 0.5023, 0.6316], ["Si", 0.1666, 0.8338, 0.631], ["Si", 0.0017, 0.0013, 0.6306], ["Si", 0.1666, 0.3343, 0.6314], ["Si", 0.3343, 0.6699, 0.6316], ["Si", 0.3345, 0.1693, 0.6311], ["Si", 0.5021, 0.5026, 0.6312], ["Si", 0.6666, 0.8353, 0.6309], ["Si", 0.5024, 0.0026, 0.6311], ["Si", 0.6675, 0.335, 0.6305], ["Si", 0.8355, 0.6695, 0.6303], ["Si", 0.8341, 0.1698, 0.6306], ["C", 0.1682, 0.6679, 0.6166], ["C", 0.3342, 0.0021, 0.6173], ["C", 0.168, 0.1693, 0.6166], ["C", 0.3342, 0.5021, 0.6176], ["C", 0.5002, 0.8343, 0.6166], ["C", 0.5004, 0.3358, 0.6165], ["C", 0.6672, 0.6686, 0.6165], ["C", 0.8337, 0.0012, 0.617], ["C", 0.6674, 0.1686, 0.6162], ["C", 0.8358, 0.5019, 0.617], ["C", 0.0016, 0.8352, 0.6161], ["C", 0.0021, 0.336, 0.6165], ["Si", 0.1669, 0.6666, 0.5731], ["Si", 0.3334, 0.0004, 0.5734], ["Si", 0.167, 0.1673, 0.5731], ["Si", 0.3333, 0.5004, 0.5734], ["Si", 0.4998, 0.8333, 0.5731], ["Si", 0.4998, 0.3337, 0.573], ["Si", 0.6665, 0.6669, 0.573], ["Si", 0.8332, 0.0, 0.5732], ["Si", 0.6667, 0.1669, 0.573], ["Si", 0.834, 0.5002, 0.5732], ["Si", 0.0003, 0.8336, 0.5729], ["Si", 0.0005, 0.334, 0.5731], ["C", 0.1667, 0.5, 0.5586], ["C", 0.3333, 0.8333, 0.5586], ["C", 0.1667, 1.0, 0.5586], ["C", 0.3333, 0.3333, 0.5586], ["C", 0.5, 0.6667, 0.5586], ["C", 0.5, 0.1667, 0.5586], ["C", 0.6667, 0.5, 0.5586], ["C", 0.8333, 0.8333, 0.5586], ["C", 0.6667, 1.0, 0.5586], ["C", 0.8333, 0.3333, 0.5586], ["C", 0.0, 0.6667, 0.5586], ["C", 0.0, 0.1667, 0.5586], ["Si", 0.1667, 0.5, 0.515], ["Si", 0.3333, 0.8333, 0.515], ["Si", 0.1667, 1.0, 0.515], ["Si", 0.3333, 0.3333, 0.515], ["Si", 0.5, 0.6667, 0.515], ["Si", 0.5, 0.1667, 0.515], ["Si", 0.6667, 0.5, 0.515], ["Si", 0.8333, 0.8333, 0.515], ["Si", 0.6667, 1.0, 0.515], ["Si", 0.8333, 0.3333, 0.515], ["Si", 0.0, 0.6667, 0.515], ["Si", 0.0, 0.1667, 0.515], ["C", 0.1667, 0.6667, 0.5005], ["C", 0.3333, 0.0, 0.5005], ["C", 0.1667, 0.1667, 0.5005], ["C", 0.3333, 0.5, 0.5005], ["C", 0.5, 0.8333, 0.5005], ["C", 0.5, 0.3333, 0.5005], ["C", 0.6667, 0.6667, 0.5005], ["C", 0.8333, 0.0, 0.5005], ["C", 0.6667, 0.1667, 0.5005], ["C", 0.8333, 0.5, 0.5005], ["C", 0.0, 0.8333, 0.5005], ["C", 0.0, 0.3333, 0.5005], ["Si", 0.1667, 0.6667, 0.457], ["Si", 0.3333, 0.0, 0.457], ["Si", 0.1667, 0.1667, 0.457], ["Si", 0.3333, 0.5, 0.457], ["Si", 0.5, 0.8333, 0.457], ["Si", 0.5, 0.3333, 0.457], ["Si", 0.6667, 0.6667, 0.457], ["Si", 0.8333, 0.0, 0.457], ["Si", 0.6667, 0.1667, 0.457], ["Si", 0.8333, 0.5, 0.457], ["Si", 0.0, 0.8333, 0.457], ["Si", 0.0, 0.3333, 0.457], ["C", 1.0, 0.5, 0.4427], ["C", 0.1667, 0.8333, 0.4427], ["C", 0.0, 0.0, 0.4427], ["C", 0.1667, 0.3333, 0.4427], ["C", 0.3333, 0.6667, 0.4427], ["C", 0.3333, 0.1667, 0.4427], ["C", 0.5, 0.5, 0.4427], ["C", 0.6667, 0.8333, 0.4427], ["C", 0.5, 1.0, 0.4427], ["C", 0.6667, 0.3333, 0.4427], ["C", 0.8333, 0.6667, 0.4427], ["C", 0.8333, 0.1667, 0.4427], ["Si", 1.0, 0.5, 0.3991], ["Si", 0.1667, 0.8333, 0.3991], ["Si", 0.0, 0.0, 0.3991], ["Si", 0.1667, 0.3333, 0.3991], ["Si", 0.3333, 0.6667, 0.3991], ["Si", 0.3333, 0.1667, 0.3991], ["Si", 0.5, 0.5, 0.3991], ["Si", 0.6667, 0.8333, 0.3991], ["Si", 0.5, 1.0, 0.3991], ["Si", 0.6667, 0.3333, 0.3991], ["Si", 0.8333, 0.6667, 0.3991], ["Si", 0.8333, 0.1667, 0.3991], ["C", 0.1667, 0.6667, 0.3845], ["C", 0.3333, 0.0, 0.3845], ["C", 0.1667, 0.1667, 0.3845], ["C", 0.3333, 0.5, 0.3845], ["C", 0.5, 0.8333, 0.3845], ["C", 0.5, 0.3333, 0.3845], ["C", 0.6667, 0.6667, 0.3845], ["C", 0.8333, 0.0, 0.3845], ["C", 0.6667, 0.1667, 0.3845], ["C", 0.8333, 0.5, 0.3845], ["C", 0.0, 0.8333, 0.3845], ["C", 0.0, 0.3333, 0.3845], ["H", 0.1667, 0.6667, 0.3599], ["H", 0.3333, 0.0, 0.3599], ["H", 0.1667, 0.1667, 0.3599], ["H", 0.3333, 0.5, 0.3599], ["H", 0.5, 0.8333, 0.3599], ["H", 0.5, 0.3333, 0.3599], ["H", 0.6667, 0.6667, 0.3599], ["H", 0.8333, 0.0, 0.3599], ["H", 0.6667, 0.1667, 0.3599], ["H", 0.8333, 0.5, 0.3599], ["H", 0.0, 0.8333, 0.3599], ["H", 0.0, 0.3333, 0.3599], ["Si", 0.9974, 0.5012, 0.0008], ["Si", 0.1667, 0.8371, 0.9982], ["Si", 0.0, 0.0014, 0.9996], ["Si", 0.1646, 0.3381, 0.9979], ["Si", 0.3319, 0.6668, 0.9996], ["Si", 0.3322, 0.1657, 0.9993], ["Si", 0.5015, 0.5021, 0.9993], ["Si", 0.6651, 0.8326, 0.0001], ["Si", 0.5032, 0.0011, 0.0004], ["Si", 0.6672, 0.3355, 0.0009], ["Si", 0.8338, 0.6683, 0.0002], ["Si", 0.8352, 0.1686, 0.0006], ["C", 0.1667, 0.6696, 0.0135], ["C", 0.3346, 0.0009, 0.0139], ["C", 0.167, 0.1702, 0.013], ["C", 0.334, 0.5011, 0.0136], ["C", 0.4989, 0.8328, 0.0142], ["C", 0.4984, 0.3339, 0.0137], ["C", 0.6664, 0.6676, 0.0144], ["C", 0.8323, 0.9992, 0.0142], ["C", 0.6677, 0.1689, 0.0147], ["C", 0.8319, 0.5013, 0.015], ["C", 0.0005, 0.8349, 0.0141], ["C", 0.9999, 0.3354, 0.0147], ["Si", 0.1669, 0.6676, 0.0575], ["Si", 0.3333, 0.9999, 0.0576], ["Si", 0.1668, 0.1676, 0.0573], ["Si", 0.3333, 0.4999, 0.0575], ["Si", 0.4995, 0.833, 0.0579], ["Si", 0.4993, 0.3334, 0.0577], ["Si", 0.6666, 0.6669, 0.0579], ["Si", 0.8332, 0.9995, 0.0578], ["Si", 0.6669, 0.1672, 0.0581], ["Si", 0.8331, 0.5001, 0.0582], ["Si", 0.0003, 0.8336, 0.0576], ["Si", 0.0002, 0.3336, 0.0579], ["C", 0.1667, 0.5, 0.0723], ["C", 0.3333, 0.8333, 0.0723], ["C", 0.1667, 1.0, 0.0723], ["C", 0.3333, 0.3333, 0.0723], ["C", 0.5, 0.6667, 0.0723], ["C", 0.5, 0.1667, 0.0723], ["C", 0.6667, 0.5, 0.0723], ["C", 0.8333, 0.8333, 0.0723], ["C", 0.6667, 1.0, 0.0723], ["C", 0.8333, 0.3333, 0.0723], ["C", 0.0, 0.6667, 0.0723], ["C", 0.0, 0.1667, 0.0723], ["Si", 0.1667, 0.5, 0.1159], ["Si", 0.3333, 0.8333, 0.1159], ["Si", 0.1667, 1.0, 0.1159], ["Si", 0.3333, 0.3333, 0.1159], ["Si", 0.5, 0.6667, 0.1159], ["Si", 0.5, 0.1667, 0.1159], ["Si", 0.6667, 0.5, 0.1159], ["Si", 0.8333, 0.8333, 0.1159], ["Si", 0.6667, 1.0, 0.1159], ["Si", 0.8333, 0.3333, 0.1159], ["Si", 0.0, 0.6667, 0.1159], ["Si", 0.0, 0.1667, 0.1159], ["C", 0.1667, 0.6667, 0.1305], ["C", 0.3333, 0.0, 0.1305], ["C", 0.1667, 0.1667, 0.1305], ["C", 0.3333, 0.5, 0.1305], ["C", 0.5, 0.8333, 0.1305], ["C", 0.5, 0.3333, 0.1305], ["C", 0.6667, 0.6667, 0.1305], ["C", 0.8333, 0.0, 0.1305], ["C", 0.6667, 0.1667, 0.1305], ["C", 0.8333, 0.5, 0.1305], ["C", 0.0, 0.8333, 0.1305], ["C", 0.0, 0.3333, 0.1305], ["Si", 0.1667, 0.6667, 0.1739], ["Si", 0.3333, 0.0, 0.1739], ["Si", 0.1667, 0.1667, 0.1739], ["Si", 0.3333, 0.5, 0.1739], ["Si", 0.5, 0.8333, 0.1739], ["Si", 0.5, 0.3333, 0.1739], ["Si", 0.6667, 0.6667, 0.1739], ["Si", 0.8333, 0.0, 0.1739], ["Si", 0.6667, 0.1667, 0.1739], ["Si", 0.8333, 0.5, 0.1739], ["Si", 0.0, 0.8333, 0.1739], ["Si", 0.0, 0.3333, 0.1739], ["C", 1.0, 0.5, 0.1883], ["C", 0.1667, 0.8333, 0.1883], ["C", 0.0, 0.0, 0.1883], ["C", 0.1667, 0.3333, 0.1883], ["C", 0.3333, 0.6667, 0.1883], ["C", 0.3333, 0.1667, 0.1883], ["C", 0.5, 0.5, 0.1883], ["C", 0.6667, 0.8333, 0.1883], ["C", 0.5, 1.0, 0.1883], ["C", 0.6667, 0.3333, 0.1883], ["C", 0.8333, 0.6667, 0.1883], ["C", 0.8333, 0.1667, 0.1883], ["Si", 1.0, 0.5, 0.2319], ["Si", 0.1667, 0.8333, 0.2319], ["Si", 0.0, 0.0, 0.2319], ["Si", 0.1667, 0.3333, 0.2319], ["Si", 0.3333, 0.6667, 0.2319], ["Si", 0.3333, 0.1667, 0.2319], ["Si", 0.5, 0.5, 0.2319], ["Si", 0.6667, 0.8333, 0.2319], ["Si", 0.5, 1.0, 0.2319], ["Si", 0.6667, 0.3333, 0.2319], ["Si", 0.8333, 0.6667, 0.2319], ["Si", 0.8333, 0.1667, 0.2319], ["C", 0.1667, 0.6667, 0.2464], ["C", 0.3333, 0.0, 0.2464], ["C", 0.1667, 0.1667, 0.2464], ["C", 0.3333, 0.5, 0.2464], ["C", 0.5, 0.8333, 0.2464], ["C", 0.5, 0.3333, 0.2464], ["C", 0.6667, 0.6667, 0.2464], ["C", 0.8333, 0.0, 0.2464], ["C", 0.6667, 0.1667, 0.2464], ["C", 0.8333, 0.5, 0.2464], ["C", 0.0, 0.8333, 0.2464], ["C", 0.0, 0.3333, 0.2464], ["H", 0.1667, 0.6667, 0.271], ["H", 0.3333, 0.0, 0.271], ["H", 0.1667, 0.1667, 0.271], ["H", 0.3333, 0.5, 0.271], ["H", 0.5, 0.8333, 0.271], ["H", 0.5, 0.3333, 0.271], ["H", 0.6667, 0.6667, 0.271], ["H", 0.8333, 0.0, 0.271], ["H", 0.6667, 0.1667, 0.271], ["H", 0.8333, 0.5, 0.271], ["H", 0.0, 0.8333, 0.271], ["H", 0.0, 0.3333, 0.271], ["O", 0.013, 0.5043, 0.6699], ["O", 0.1872, 0.5529, 0.8069], ["O", 0.8572, 0.5057, 0.9048], ["Zr", 0.7038, 0.5122, 0.9312], ["Zr", 0.1512, 0.1266, 0.7007], ["Zr", 0.1747, 0.1641, 0.8009], ["O", 0.3222, 0.1564, 0.7767], ["O", 0.3326, 0.3252, 0.7172], ["O", 0.6505, 0.827, 0.9617], ["O", 0.8466, 0.6758, 0.7827], ["O", 0.6783, 0.1589, 0.9094], ["O", 0.5059, 0.1661, 0.7278], ["O", 0.361, 0.0238, 0.9008], ["O", 0.9995, 0.8363, 0.8994], ["O", 0.9872, 0.6577, 0.7302], ["O", 0.6548, 0.6544, 0.9062], ["Zr", 0.9816, 0.3428, 0.8098], ["Hf", 0.3848, 0.8569, 0.8789], ["O", 0.996, 0.5046, 0.9633], ["O", 0.3315, 0.6577, 0.961], ["O", 0.1902, 0.685, 0.903], ["Hf", 0.7987, 0.8154, 0.8774], ["O", 0.8248, 0.656, 0.9628], ["Hf", 0.646, 0.9876, 0.8202], ["O", 0.0214, 0.3527, 0.8976], ["Hf", 0.0057, 0.8332, 0.7573], ["Zr", 0.3374, 0.5046, 0.7017], ["O", 0.0506, 0.2471, 0.7807], ["Hf", 0.1501, 0.687, 0.7013], ["O", 0.8405, 0.2029, 0.8442], ["Zr", 0.5169, 0.3135, 0.7001], ["O", 0.5041, 0.5072, 0.6699], ["O", 0.0007, 0.9885, 0.7834], ["O", 0.1593, 0.3592, 0.9608], ["Zr", 0.2686, 0.7631, 0.8095], ["O", 0.9386, 0.4929, 0.8482], ["Zr", 0.1298, 0.5012, 0.9328], ["O", 0.3974, 0.3959, 0.8607], ["O", 0.862, 0.693, 0.8511], ["Zr", 0.4262, 0.2165, 0.866], ["O", 0.1693, 0.9844, 0.7281], ["O", 0.3135, 0.5064, 0.9077], ["Hf", 0.4866, 0.6547, 0.932], ["O", 0.5168, 0.6813, 0.7192], ["O", 0.6594, 0.8299, 0.6693], ["Zr", 0.0204, 0.6746, 0.8771], ["Hf", 0.5303, 0.8815, 0.7015], ["O", 0.8315, 0.6775, 0.6676], ["O", 0.0003, 0.1647, 0.7213], ["Zr", 0.7217, 0.0122, 0.9318], ["O", 0.1605, 0.5046, 0.7176], ["O", 0.6583, 0.3374, 0.9625], ["O", 0.5105, 0.9969, 0.6682], ["O", 0.8341, 0.8329, 0.7331], ["Zr", 0.1941, 0.3188, 0.8829], ["O", 0.6561, 0.334, 0.6677], ["O", 0.6368, 0.4373, 0.7821], ["O", 0.2553, 0.1204, 0.839], ["O", 0.7265, 0.8981, 0.8478], ["O", 0.3345, 0.6714, 0.6705], ["O", 0.8345, 0.1588, 0.9633], ["O", 0.0146, 0.0068, 0.6679], ["O", 0.8417, 0.1836, 0.6677], ["Zr", 0.8107, 0.3122, 0.8771], ["Zr", 0.8446, 0.0417, 0.7592], ["O", 0.4543, 0.933, 0.7897], ["O", 0.6608, 0.513, 0.723], ["O", 0.1665, 0.335, 0.6701], ["Hf", 0.3799, 0.5331, 0.8269], ["O", 0.6826, 0.8565, 0.785], ["O", 0.8829, 0.449, 0.7919], ["O", 0.0085, 0.0034, 0.9619], ["Hf", 0.8044, 0.479, 0.7521], ["Hf", 0.6261, 0.644, 0.7784], ["O", 0.6441, 0.3347, 0.8502], ["O", 0.1603, 0.8181, 0.6683], ["O", 0.5228, 0.0109, 0.9625], ["O", 0.6886, 0.0029, 0.728], ["O", 0.1635, 0.3319, 0.8355], ["Zr", 0.5024, 0.1562, 0.9349], ["O", 0.4119, 0.5323, 0.7826], ["O", 0.3387, 0.8364, 0.723], ["O", 0.414, 0.7315, 0.8415], ["Zr", 0.3667, 0.0149, 0.7565], ["O", 0.6072, 0.601, 0.8234], ["O", 0.778, 0.1391, 0.7893], ["Zr", 0.1322, 0.9837, 0.9312], ["O", 0.3349, 0.1517, 0.9609], ["O", 0.1761, 0.8361, 0.779], ["Hf", 0.7614, 0.5121, 0.822], ["O", 0.2146, 0.1656, 0.9014], ["O", 0.5172, 0.5155, 0.9608], ["Hf", 0.9648, 0.3178, 0.7], ["O", 0.5391, 0.3262, 0.908], ["O", 0.5147, 0.0208, 0.8511], ["O", 0.5236, 0.8371, 0.9083], ["O", 0.2015, 0.802, 0.8494], ["O", 0.837, 0.3416, 0.7281], ["Zr", 0.7127, 0.7022, 0.6989], ["O", 0.1668, 0.8547, 0.9606], ["O", 0.8534, 0.9857, 0.9055], ["O", 0.3353, 0.1777, 0.6694]]}, "structure_after_r2scan": {"lattice_angstrom": [[9.228, 5.328, 0.0], [-9.228, 5.328, 0.0], [0.0, 0.0, 43.434]], "sites_fractional": [["Si", 0.0003, 0.4986, 0.6315], ["Si", 0.1647, 0.8301, 0.6311], ["Si", 0.0, 0.9982, 0.6305], ["Si", 0.1644, 0.3306, 0.6314], ["Si", 0.3326, 0.6666, 0.6316], ["Si", 0.3324, 0.1654, 0.6311], ["Si", 0.5004, 0.4991, 0.6313], ["Si", 0.665, 0.8322, 0.6308], ["Si", 0.5009, 0.9991, 0.6313], ["Si", 0.6654, 0.3319, 0.6308], ["Si", 0.8338, 0.6663, 0.6303], ["Si", 0.8323, 0.1666, 0.6306], ["C", 0.1665, 0.6647, 0.6167], ["C", 0.3327, 0.9988, 0.6174], ["C", 0.1665, 0.1663, 0.6166], ["C", 0.3326, 0.499, 0.6178], ["C", 0.4988, 0.8315, 0.6166], ["C", 0.4987, 0.3326, 0.6166], ["C", 0.6658, 0.6657, 0.6166], ["C", 0.8322, 0.9985, 0.6171], ["C", 0.6658, 0.1659, 0.6164], ["C", 0.8338, 0.4988, 0.6171], ["C", 1.0, 0.8322, 0.6162], ["C", 0.0003, 0.3329, 0.6165], ["Si", 0.1667, 0.6661, 0.5732], ["Si", 0.3332, 0.9998, 0.5734], ["Si", 0.1667, 0.1668, 0.5731], ["Si", 0.3331, 0.4998, 0.5735], ["Si", 0.4996, 0.8328, 0.5731], ["Si", 0.4995, 0.3332, 0.5731], ["Si", 0.6662, 0.6664, 0.573], ["Si", 0.8329, 0.9995, 0.5732], ["Si", 0.6663, 0.1665, 0.5731], ["Si", 0.8336, 0.4996, 0.5733], ["Si", 0.0001, 0.8331, 0.5729], ["Si", 0.0002, 0.3335, 0.5731], ["C", 0.1667, 0.5, 0.5586], ["C", 0.3333, 0.8333, 0.5586], ["C", 0.1667, 1.0, 0.5586], ["C", 0.3333, 0.3333, 0.5586], ["C", 0.5, 0.6667, 0.5586], ["C", 0.5, 0.1667, 0.5586], ["C", 0.6667, 0.5, 0.5586], ["C", 0.8333, 0.8333, 0.5586], ["C", 0.6667, 1.0, 0.5586], ["C", 0.8333, 0.3333, 0.5586], ["C", 0.0, 0.6667, 0.5586], ["C", 0.0, 0.1667, 0.5586], ["Si", 0.1667, 0.5, 0.515], ["Si", 0.3333, 0.8333, 0.515], ["Si", 0.1667, 1.0, 0.515], ["Si", 0.3333, 0.3333, 0.515], ["Si", 0.5, 0.6667, 0.515], ["Si", 0.5, 0.1667, 0.515], ["Si", 0.6667, 0.5, 0.515], ["Si", 0.8333, 0.8333, 0.515], ["Si", 0.6667, 1.0, 0.515], ["Si", 0.8333, 0.3333, 0.515], ["Si", 0.0, 0.6667, 0.515], ["Si", 0.0, 0.1667, 0.515], ["C", 0.1667, 0.6667, 0.5005], ["C", 0.3333, 0.0, 0.5005], ["C", 0.1667, 0.1667, 0.5005], ["C", 0.3333, 0.5, 0.5005], ["C", 0.5, 0.8333, 0.5005], ["C", 0.5, 0.3333, 0.5005], ["C", 0.6667, 0.6667, 0.5005], ["C", 0.8333, 0.0, 0.5005], ["C", 0.6667, 0.1667, 0.5005], ["C", 0.8333, 0.5, 0.5005], ["C", 0.0, 0.8333, 0.5005], ["C", 0.0, 0.3333, 0.5005], ["Si", 0.1667, 0.6667, 0.457], ["Si", 0.3333, 0.0, 0.457], ["Si", 0.1667, 0.1667, 0.457], ["Si", 0.3333, 0.5, 0.457], ["Si", 0.5, 0.8333, 0.457], ["Si", 0.5, 0.3333, 0.457], ["Si", 0.6667, 0.6667, 0.457], ["Si", 0.8333, 0.0, 0.457], ["Si", 0.6667, 0.1667, 0.457], ["Si", 0.8333, 0.5, 0.457], ["Si", 0.0, 0.8333, 0.457], ["Si", 0.0, 0.3333, 0.457], ["C", 1.0, 0.5, 0.4427], ["C", 0.1667, 0.8333, 0.4427], ["C", 0.0, 0.0, 0.4427], ["C", 0.1667, 0.3333, 0.4427], ["C", 0.3333, 0.6667, 0.4427], ["C", 0.3333, 0.1667, 0.4427], ["C", 0.5, 0.5, 0.4427], ["C", 0.6667, 0.8333, 0.4427], ["C", 0.5, 1.0, 0.4427], ["C", 0.6667, 0.3333, 0.4427], ["C", 0.8333, 0.6667, 0.4427], ["C", 0.8333, 0.1667, 0.4427], ["Si", 1.0, 0.5, 0.3991], ["Si", 0.1667, 0.8333, 0.3991], ["Si", 0.0, 0.0, 0.3991], ["Si", 0.1667, 0.3333, 0.3991], ["Si", 0.3333, 0.6667, 0.3991], ["Si", 0.3333, 0.1667, 0.3991], ["Si", 0.5, 0.5, 0.3991], ["Si", 0.6667, 0.8333, 0.3991], ["Si", 0.5, 1.0, 0.3991], ["Si", 0.6667, 0.3333, 0.3991], ["Si", 0.8333, 0.6667, 0.3991], ["Si", 0.8333, 0.1667, 0.3991], ["C", 0.1667, 0.6667, 0.3845], ["C", 0.3333, 0.0, 0.3845], ["C", 0.1667, 0.1667, 0.3845], ["C", 0.3333, 0.5, 0.3845], ["C", 0.5, 0.8333, 0.3845], ["C", 0.5, 0.3333, 0.3845], ["C", 0.6667, 0.6667, 0.3845], ["C", 0.8333, 0.0, 0.3845], ["C", 0.6667, 0.1667, 0.3845], ["C", 0.8333, 0.5, 0.3845], ["C", 0.0, 0.8333, 0.3845], ["C", 0.0, 0.3333, 0.3845], ["H", 0.1667, 0.6667, 0.3599], ["H", 0.3333, 0.0, 0.3599], ["H", 0.1667, 0.1667, 0.3599], ["H", 0.3333, 0.5, 0.3599], ["H", 0.5, 0.8333, 0.3599], ["H", 0.5, 0.3333, 0.3599], ["H", 0.6667, 0.6667, 0.3599], ["H", 0.8333, 0.0, 0.3599], ["H", 0.6667, 0.1667, 0.3599], ["H", 0.8333, 0.5, 0.3599], ["H", 0.0, 0.8333, 0.3599], ["H", 0.0, 0.3333, 0.3599], ["Si", 0.9975, 0.5004, 0.0011], ["Si", 0.1668, 0.8362, 0.9984], ["Si", 0.0, 0.0004, 0.9998], ["Si", 0.165, 0.3376, 0.9981], ["Si", 0.3325, 0.6661, 0.9998], ["Si", 0.3321, 0.1647, 0.9994], ["Si", 0.502, 0.5017, 0.9995], ["Si", 0.6653, 0.8321, 0.0002], ["Si", 0.5033, 0.0006, 0.0006], ["Si", 0.6674, 0.3346, 0.0012], ["Si", 0.8339, 0.6674, 0.0005], ["Si", 0.8353, 0.1677, 0.0006], ["C", 0.1672, 0.669, 0.0136], ["C", 0.3348, 0.0001, 0.014], ["C", 0.1671, 0.1694, 0.0129], ["C", 0.3346, 0.5006, 0.0137], ["C", 0.4992, 0.8325, 0.0143], ["C", 0.4985, 0.3332, 0.0137], ["C", 0.667, 0.6674, 0.0145], ["C", 0.8328, 0.9987, 0.0142], ["C", 0.6682, 0.1683, 0.0148], ["C", 0.8322, 0.5006, 0.0152], ["C", 0.0006, 0.8342, 0.0142], ["C", 0.9998, 0.3344, 0.0148], ["Si", 0.1671, 0.6676, 0.0575], ["Si", 0.3334, 0.9997, 0.0576], ["Si", 0.1669, 0.1676, 0.0572], ["Si", 0.3335, 0.4998, 0.0575], ["Si", 0.4995, 0.8328, 0.0579], ["Si", 0.4992, 0.3332, 0.0577], ["Si", 0.6666, 0.6669, 0.0579], ["Si", 0.8332, 0.9993, 0.0578], ["Si", 0.6671, 0.1672, 0.0581], ["Si", 0.833, 0.4998, 0.0583], ["Si", 0.0002, 0.8334, 0.0577], ["Si", 0.0, 0.3333, 0.0579], ["C", 0.1667, 0.5, 0.0723], ["C", 0.3333, 0.8333, 0.0723], ["C", 0.1667, 1.0, 0.0723], ["C", 0.3333, 0.3333, 0.0723], ["C", 0.5, 0.6667, 0.0723], ["C", 0.5, 0.1667, 0.0723], ["C", 0.6667, 0.5, 0.0723], ["C", 0.8333, 0.8333, 0.0723], ["C", 0.6667, 1.0, 0.0723], ["C", 0.8333, 0.3333, 0.0723], ["C", 0.0, 0.6667, 0.0723], ["C", 0.0, 0.1667, 0.0723], ["Si", 0.1667, 0.5, 0.1159], ["Si", 0.3333, 0.8333, 0.1159], ["Si", 0.1667, 1.0, 0.1159], ["Si", 0.3333, 0.3333, 0.1159], ["Si", 0.5, 0.6667, 0.1159], ["Si", 0.5, 0.1667, 0.1159], ["Si", 0.6667, 0.5, 0.1159], ["Si", 0.8333, 0.8333, 0.1159], ["Si", 0.6667, 1.0, 0.1159], ["Si", 0.8333, 0.3333, 0.1159], ["Si", 0.0, 0.6667, 0.1159], ["Si", 0.0, 0.1667, 0.1159], ["C", 0.1667, 0.6667, 0.1305], ["C", 0.3333, 0.0, 0.1305], ["C", 0.1667, 0.1667, 0.1305], ["C", 0.3333, 0.5, 0.1305], ["C", 0.5, 0.8333, 0.1305], ["C", 0.5, 0.3333, 0.1305], ["C", 0.6667, 0.6667, 0.1305], ["C", 0.8333, 0.0, 0.1305], ["C", 0.6667, 0.1667, 0.1305], ["C", 0.8333, 0.5, 0.1305], ["C", 0.0, 0.8333, 0.1305], ["C", 0.0, 0.3333, 0.1305], ["Si", 0.1667, 0.6667, 0.1739], ["Si", 0.3333, 0.0, 0.1739], ["Si", 0.1667, 0.1667, 0.1739], ["Si", 0.3333, 0.5, 0.1739], ["Si", 0.5, 0.8333, 0.1739], ["Si", 0.5, 0.3333, 0.1739], ["Si", 0.6667, 0.6667, 0.1739], ["Si", 0.8333, 0.0, 0.1739], ["Si", 0.6667, 0.1667, 0.1739], ["Si", 0.8333, 0.5, 0.1739], ["Si", 0.0, 0.8333, 0.1739], ["Si", 0.0, 0.3333, 0.1739], ["C", 1.0, 0.5, 0.1883], ["C", 0.1667, 0.8333, 0.1883], ["C", 0.0, 0.0, 0.1883], ["C", 0.1667, 0.3333, 0.1883], ["C", 0.3333, 0.6667, 0.1883], ["C", 0.3333, 0.1667, 0.1883], ["C", 0.5, 0.5, 0.1883], ["C", 0.6667, 0.8333, 0.1883], ["C", 0.5, 1.0, 0.1883], ["C", 0.6667, 0.3333, 0.1883], ["C", 0.8333, 0.6667, 0.1883], ["C", 0.8333, 0.1667, 0.1883], ["Si", 1.0, 0.5, 0.2319], ["Si", 0.1667, 0.8333, 0.2319], ["Si", 0.0, 0.0, 0.2319], ["Si", 0.1667, 0.3333, 0.2319], ["Si", 0.3333, 0.6667, 0.2319], ["Si", 0.3333, 0.1667, 0.2319], ["Si", 0.5, 0.5, 0.2319], ["Si", 0.6667, 0.8333, 0.2319], ["Si", 0.5, 1.0, 0.2319], ["Si", 0.6667, 0.3333, 0.2319], ["Si", 0.8333, 0.6667, 0.2319], ["Si", 0.8333, 0.1667, 0.2319], ["C", 0.1667, 0.6667, 0.2464], ["C", 0.3333, 0.0, 0.2464], ["C", 0.1667, 0.1667, 0.2464], ["C", 0.3333, 0.5, 0.2464], ["C", 0.5, 0.8333, 0.2464], ["C", 0.5, 0.3333, 0.2464], ["C", 0.6667, 0.6667, 0.2464], ["C", 0.8333, 0.0, 0.2464], ["C", 0.6667, 0.1667, 0.2464], ["C", 0.8333, 0.5, 0.2464], ["C", 0.0, 0.8333, 0.2464], ["C", 0.0, 0.3333, 0.2464], ["H", 0.1667, 0.6667, 0.271], ["H", 0.3333, 0.0, 0.271], ["H", 0.1667, 0.1667, 0.271], ["H", 0.3333, 0.5, 0.271], ["H", 0.5, 0.8333, 0.271], ["H", 0.5, 0.3333, 0.271], ["H", 0.6667, 0.6667, 0.271], ["H", 0.8333, 0.0, 0.271], ["H", 0.6667, 0.1667, 0.271], ["H", 0.8333, 0.5, 0.271], ["H", 0.0, 0.8333, 0.271], ["H", 0.0, 0.3333, 0.271], ["O", 0.0098, 0.4978, 0.6698], ["O", 0.1819, 0.5389, 0.8072], ["O", 0.8582, 0.505, 0.9052], ["Zr", 0.7056, 0.5117, 0.9318], ["Zr", 0.1457, 0.117, 0.7009], ["Zr", 0.1667, 0.1512, 0.801], ["O", 0.3076, 0.1393, 0.7755], ["O", 0.3274, 0.3174, 0.7169], ["O", 0.651, 0.8264, 0.9617], ["O", 0.8353, 0.6597, 0.7813], ["O", 0.6765, 0.157, 0.9096], ["O", 0.4958, 0.155, 0.7272], ["O", 0.3629, 0.0233, 0.9008], ["O", 0.0014, 0.8365, 0.8991], ["O", 0.9797, 0.6445, 0.7299], ["O", 0.6563, 0.6532, 0.9068], ["Zr", 0.9816, 0.3351, 0.8107], ["Hf", 0.3841, 0.8596, 0.8795], ["O", 0.9955, 0.5044, 0.9637], ["O", 0.3332, 0.6579, 0.9613], ["O", 0.1885, 0.6833, 0.9032], ["Hf", 0.8023, 0.8127, 0.8784], ["O", 0.8261, 0.6555, 0.9631], ["Hf", 0.6211, 0.9397, 0.8182], ["O", 0.022, 0.3543, 0.8994], ["Hf", 0.9958, 0.8204, 0.7568], ["Zr", 0.3316, 0.4965, 0.7015], ["O", 0.0391, 0.2308, 0.7812], ["Hf", 0.1431, 0.6781, 0.7007], ["O", 0.8662, 0.2153, 0.8472], ["Zr", 0.5112, 0.306, 0.7], ["O", 0.5021, 0.5015, 0.6701], ["O", 0.9913, 0.9725, 0.7838], ["O", 0.1598, 0.3592, 0.9612], ["Zr", 0.2579, 0.7491, 0.8088], ["O", 0.9355, 0.493, 0.8481], ["Zr", 0.1318, 0.5039, 0.9338], ["O", 0.3955, 0.3948, 0.8618], ["O", 0.8574, 0.6873, 0.8511], ["Zr", 0.4241, 0.2212, 0.8668], ["O", 0.1603, 0.9696, 0.7273], ["O", 0.3131, 0.5048, 0.9081], ["Hf", 0.4865, 0.6524, 0.932], ["O", 0.5116, 0.672, 0.7194], ["O", 0.6551, 0.8229, 0.6694], ["Zr", 0.019, 0.6717, 0.8769], ["Hf", 0.524, 0.8727, 0.7013], ["O", 0.8286, 0.6705, 0.6678], ["O", 0.9962, 0.1561, 0.7216], ["Zr", 0.7204, 0.0105, 0.932], ["O", 0.1557, 0.4968, 0.7176], ["O", 0.6589, 0.3357, 0.9628], ["O", 0.5076, 0.9912, 0.6685], ["O", 0.833, 0.8287, 0.7315], ["Zr", 0.1879, 0.3166, 0.8837], ["O", 0.6533, 0.3304, 0.6682], ["O", 0.6306, 0.4168, 0.7818], ["O", 0.2594, 0.1179, 0.8386], ["O", 0.7315, 0.8877, 0.8468], ["O", 0.3319, 0.666, 0.6706], ["O", 0.8339, 0.1568, 0.9633], ["O", 0.011, 0.0015, 0.6679], ["O", 0.8387, 0.1776, 0.6677], ["Zr", 0.8123, 0.3109, 0.8775], ["Zr", 0.8351, 0.0253, 0.7596], ["O", 0.439, 0.9148, 0.7881], ["O", 0.652, 0.5071, 0.7249], ["O", 0.1628, 0.3289, 0.6701], ["Hf", 0.3755, 0.52, 0.8257], ["O", 0.6654, 0.8247, 0.7826], ["O", 0.8764, 0.4339, 0.7919], ["O", 0.0075, 0.0014, 0.9619], ["Hf", 0.8006, 0.4652, 0.7523], ["Hf", 0.6086, 0.6105, 0.7749], ["O", 0.6408, 0.3292, 0.8508], ["O", 0.1567, 0.8127, 0.6683], ["O", 0.5226, 0.0105, 0.9627], ["O", 0.6812, 0.9923, 0.7284], ["O", 0.1639, 0.3226, 0.8356], ["Zr", 0.5038, 0.1567, 0.9353], ["O", 0.3958, 0.5002, 0.7814], ["O", 0.3319, 0.8261, 0.7227], ["O", 0.4199, 0.7258, 0.8369], ["Zr", 0.3557, 0.0003, 0.7554], ["O", 0.5971, 0.5791, 0.8211], ["O", 0.7647, 0.1064, 0.7926], ["Zr", 0.1322, 0.9827, 0.9318], ["O", 0.334, 0.15, 0.9609], ["O", 0.1639, 0.8208, 0.7788], ["Hf", 0.7563, 0.5042, 0.8221], ["O", 0.2124, 0.1634, 0.9011], ["O", 0.5176, 0.5148, 0.9611], ["Hf", 0.9618, 0.3086, 0.7001], ["O", 0.5384, 0.3269, 0.909], ["O", 0.5184, 0.0044, 0.8504], ["O", 0.5218, 0.834, 0.9081], ["O", 0.2029, 0.7955, 0.8494], ["O", 0.8308, 0.3273, 0.7281], ["Zr", 0.7083, 0.6948, 0.6983], ["O", 0.1664, 0.8533, 0.9608], ["O", 0.852, 0.985, 0.9055], ["O", 0.3316, 0.1721, 0.6694]]}, "definitions": "The barrier for holes is the channel's valence edge less the insulator's, and that for electrons is the insulator's conduction edge less the channel's. By our own rule, the glass's valence edge passes over one filled level for every 20 anions, which in oxides usually puts it 0.2 to 0.7 eV under the highest, and with nitrogen can put it further. Its conduction edge passes over up to as many empty levels that are spread over fewer than ten atoms.", "run_times": ["r²SCAN and HSE06 on the channel's crystal (8 atoms): 8 s on 16 vCPUs (Intel Xeon).", "melt, quench and vibrations of the glass with PET-MAD, 6 runs (99 atoms): 1,718 to 1,877 s each on 4 vCPUs (AMD EPYC).", "r²SCAN relaxation of the glass in the DFT code, 6 runs (99 atoms): 141 to 843 s each on 16 vCPUs (AMD EPYC, Intel Xeon).", "levels of the glass in the DFT code, once with HSE06 and twice with dielectric-dependent PBE0, 6 runs (99 atoms): 269 to 452 s each on 16 vCPUs (AMD EPYC).", "melt and quench of the insulator on the channel with PET-MAD, 10 runs (270 atoms): 1,110 to 1,715 s each on 16 vCPUs (AMD EPYC).", "r²SCAN relaxation of the stack in the DFT code, 10 runs (366 atoms): 184 to 446 s each on 16 vCPUs (AMD EPYC)."]}